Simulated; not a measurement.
{"formula": "Y2Mo1.75Ti0.25O7", "space_group": "I4_1/a", "property": "random alloy", "of": {"alloy": "Y2(Mo1-xTix)2O7", "x": 0.125}, "method": {"name": "r²SCAN+U (U = 2.7 eV on Mo and 1.4 eV on Ti) on a special quasirandom cell of 88 atoms, at 0 K and without the entropy of mixing; the gap is HSE06's without spin–orbit coupling, from that cell's highest filled level to its lowest empty one", "program": "The DFT code, and icet 4.0 for the arrangement", "known_error": "In our one test on a magnet of a 4d or 5d metal HSE06's gap was about 2 eV wider than the measured one, and in 44 magnetic insulators of 3d metals it missed by 0.7 eV on average."}, "notes": ["The gap is that of one small arrangement, whose outermost levels may lie on a few atoms, so it can differ in a larger cell.", "In our tests two codes' mixing energies differed by up to 1.3 meV per atom, which here would be 0.07 eV in the interaction parameter.", "r²SCAN+U can choose the wrong magnetic order for an end member, or give one to a crystal that really has none.", "The cell holds only 2 Ti atoms, so it is a rough stand-in for a random alloy.", "The distances are means over each shared site's 6 nearest atoms.", "The formation energy is relative to hcp Y (ferromagnetic in r²SCAN, unlike the real metal; the moments lower that metal by about 40 meV per Y atom), Mo's fitted energy, Ti's fitted energy and O₂'s fitted energy."], "structure": {"origin_choice": 2, "cell": {"a": 7.263, "c": 10.276}, "sites": [["Y", "8c", 0, 0, 0], [{"Mo": 0.875, "Ti": 0.125}, "8d", 0, 0, 0.5], ["O", "4a", 0, 0.25, 0.125], ["O", "8e", 0, 0.25, 0.4127], ["O", "16f", 0.2106, 0.0368, 0.6286]], "relaxed_in": "r²SCAN+U", "starting_structure": "one between the relaxed Y2Mo2O7 and Y2Ti2O7, both begun in the structure of Y2Mo2O7, which is a measured one from the Crystallography Open Database"}, "values": {"band_gap_eV": 1.13, "mixing_energy_meV_per_atom": 2.7, "interaction_parameter_eV_per_shared_site": 0.135, "formation_energy_eV_per_atom": -3.049, "net_spin_moment_μB_per_atom": 0.32, "mean_sizes_of_spin_moments_in_atomic_spheres_μB": {"Mo": 1.14}, "density_g_per_cm3": 5.76, "volume_Å3_per_atom": 12.32, "volume_above_vegards_law_percent": 0.0, "mean_nearest_neighbour_distances_Å": {"Mo–O": 2.03, "Ti–O": 1.97}}, "ground_state": {"method": "r²SCAN+U", "program": "dft", "energy_above_hull_meV_per_atom": 3}, "notes_on_the_results": {"notes": ["The cell's spins were started in the ferromagnetic order that was found for Y2Mo2O7, with its ions' orbitals filled as in the end members. No other start was tried, so a lower state may exist, and a real alloy's spins may be disordered. The mixing energy is taken from each end member's own lowest state, which for Y2Ti2O7 has no moments.", "The structure is the supercell's average, in Y2Mo2O7's symmetry, and the atoms lie up to 0.15 Å from its sites. A learned potential took the relaxation's first steps, and DFT finished it."]}, "run_times": {"this_property": ["r²SCAN+U single point (22 atoms, 4×4×4 k-mesh, spin-polarised): 73 s on 4 vCPUs (AMD EPYC 7571).", "r²SCAN+U search for the lowest filling of the orbitals, 3 runs (22 atoms, 2×2×2 k-mesh, spin-polarised, light settings): 8 s to 5.0 min each on 4 vCPUs, summing to 6.7 min.", "r²SCAN+U single point, 16 runs: from 9 s (22 atoms, 4×4×4 k-mesh, light settings) to 3.3 min (44 atoms, 32 k-points, spin-polarised, light settings) on 4 vCPUs, summing to 13 min.", "r²SCAN+U single point (44 atoms, 32 k-points, spin-polarised, light settings): 63 s on 16 vCPUs (Intel Xeon).", "r²SCAN+U relaxation, 2 runs (spin-polarised): 20 s (22 atoms, 4×4×4 k-mesh, 5 steps) and 5.1 min (44 atoms, 24 k-points, 9 steps) on 4 vCPUs (AMD EPYC).", "r²SCAN+U relaxation, 6 runs (spin-polarised): from 4 s (22 atoms, 5×5×5 k-mesh, 2 steps) to 11 s (44 atoms, 108 k-points, 2 steps) on one H100 GPU, summing to 40 s.", "r²SCAN+U relaxation (22 atoms, 4×4×4 k-mesh, spin-polarised, 8 steps): 20 s on 16 vCPUs (Intel Xeon 6975P-C).", "r²SCAN+U single point with band energies (22 atoms, 6×6×6 k-mesh, bands at 82 k-points, spin-polarised): 25 s on 16 vCPUs (AMD EPYC).", "r²SCAN+U single point with band energies (22 atoms, 6×6×6 k-mesh, bands at 29 k-points, spin-polarised): 4 s on one H100 GPU.", "The learned potential PET-MAD, first guess at the structure, which DFT may not use (22 atoms): 12 s on 4 vCPUs (AMD EPYC).", "r²SCAN+U single point, 2 runs (22 atoms, spin-polarised): 16 s (3×3×3 k-mesh) and 24 s (4×4×4 k-mesh) on 4 vCPUs (AMD EPYC).", "r²SCAN+U single point (88 atoms, 45 k-points, spin-polarised): 7.6 min on 16 vCPUs (AMD EPYC).", "r²SCAN+U relaxation, 3 runs: from 9 s (22 atoms, 4×4×4 k-mesh, 5 steps) to 9.3 min (88 atoms, 3×3×3 k-mesh, spin-polarised, 6 steps) on 16 vCPUs (AMD EPYC), summing to 9.6 min.", "r²SCAN+U relaxation (22 atoms, 3×3×3 k-mesh, 5 steps): 16 s on 4 vCPUs (AMD EPYC).", "r²SCAN+U single point with band energies, 5 runs: from 8 s (22 atoms, 144 k-points, bands at 11 k-points) to 17 min (88 atoms, 45 k-points, bands at 125 k-points, spin-polarised) on 16 vCPUs (AMD EPYC), summing to 36 min.", "The learned potential PET-OMat, relaxations of the shaken end members, with the choice of their supercell (88 atoms): 1.9 min on 4 vCPUs (AMD EPYC).", "icet and the learned potential PET-OMat, search for a special quasirandom structure, and its relaxation to start DFT from (88 atoms): 40 s on 4 vCPUs (Intel Xeon).", "HSE06 single point, 2 runs (88 atoms, 8 k-points, spin-polarised): 5.0 to 5.4 min each on 32 vCPUs (AMD EPYC).", "PBEsol+U single point, 2 runs (88 atoms, 4 k-points, spin-polarised): 27 to 28 s each on 16 vCPUs (AMD EPYC).", "PBEsol+U search for the lowest filling of the orbitals (88 atoms, 4 k-points, spin-polarised, light settings): 11 min on 16 vCPUs (AMD EPYC).", "Together these used 25 vCPU-hours and 44 s of an H100.", "Its runs, timed or not, include those on its pure end members."]}}